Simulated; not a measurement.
{"formula": "C5H9FN2O3", "space_group": "P2_12_12_1", "property": "Bader charges", "method": {"name": "r²SCAN+rVV10, with Bader's analysis of the density", "program": "our DFT code", "known_error": "In our tests on over 100 crystals, our DFT code's and VASP's mean charges of an element differed by 0.01 e in the median, and by about 0.3 e at most, in perchlorates, where our DFT code's match a calculation with all the electrons."}, "notes": ["Sites are numbered by element in the order of the structure's list, and are given only where an element's atoms differ by 0.05 e or more.", "A Bader charge is not an oxidation state: in a salt it's usually smaller, and in an alloy it also counts how the atoms share the space.", "Our own script averages the atoms' charges, and gives any maximum of the density on a bond between two like atoms of a non-metal or metalloid to those atoms.", "The remaining notes are on the crystal's structure and ground state.", "In a crystal of molecules, the gap in r²SCAN+rVV10 was typically 35 to 45% narrower than by G₀W₀ in our tests."], "values": {"mean_charges_e": {"C": 0.83, "H": 0.32, "O": -1.28, "N": -1.27, "F": -0.68}, "charges_of_unlike_sites_e": {"C1": 0.51, "C2": 1.57, "C3": 1.76, "C4": 0.29, "C5": 0.02, "H1": 0.12, "H2": 0.5, "H3": 0.05, "H4": 0.52, "H5": 0.52, "H6": 0.07, "H7": 0.11, "H8": 0.5, "H9": 0.52, "N1": -1.37, "N2": -1.18}, "mean_basin_volumes_Å3": {"C": 6.3, "H": 4.0, "O": 17.2, "N": 14.7, "F": 15.2}}, "structure": {"cell": {"a": 4.975, "b": 9.073, "c": 15.956}, "sites": [["C", "4a", 0.0632, 0.1067, 0.4108], ["C", "4a", 0.0873, 0.0451, 0.4985], ["C", "4a", 0.1456, 0.8302, 0.7378], ["C", "4a", 0.1473, 0.0497, 0.2564], ["C", "4a", 0.1634, 0.9954, 0.3473], ["H", "4a", 0.0543, 0.592, 0.2564], ["H", "4a", 0.0289, 0.8494, 0.2092], ["H", "4a", 0.0406, 0.8957, 0.3529], ["H", "4a", 0.1173, 0.4608, 0.9036], ["H", "4a", 0.1257, 0.1294, 0.7133], ["H", "4a", 0.13, 0.0347, 0.8631], ["H", "4a", 0.1758, 0.21, 0.4075], ["H", "4a", 0.189, 0.9523, 0.138], ["H", "4a", 0.1798, 0.4745, 0.4865], ["O", "4a", 0.051, 0.3585, 0.8077], ["O", "4a", 0.1831, 0.9712, 0.0283], ["O", "4a", 0.1907, 0.7076, 0.7733], ["N", "4a", 0.1348, 0.5099, 0.9612], ["N", "4a", 0.1893, 0.9212, 0.2007], ["F", "4a", 0.2072, 0.6401, 0.107]], "relaxed_in": "r²SCAN+rVV10", "starting_structure": "a measured one from the Crystallography Open Database"}, "ground_state": {"method": "r²SCAN+rVV10", "program": "our DFT code", "energy_above_hull_meV_per_atom": 164, "magnetic_order": "none"}, "notes_on_the_results": {"notes": ["The basins leave out 9% of the cell, where the density is under 0.001 electrons per bohr³."]}, "run_times": {"this_property": ["Our DFT code, r²SCAN+rVV10 single point with Bader charges (80 atoms, 60 k-points): 76 s on 16 vCPUs (Intel Xeon)."]}}